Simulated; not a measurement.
{"formula": "CaBi2S4", "space_group": "R-3m", "property": "effective masses", "method": {"name": "r²SCAN+rVV10 without spin–orbit coupling or phonons, as the bare bands' conductivity masses, averaged over each edge's carriers at 300 K", "program": "The DFT code and BoltzTraP2 26.3.1", "known_error": "Without spin–orbit coupling, masses in compounds of Tl, Pb, Bi, Po or At can be far off, and in our tests on two lead chalcogenides were about four times the measured ones or more."}, "notes": ["A carrier's mass is the harmonic mean over directions.", "The distance to the next band is the least at one k-point, among the states within 0.1 eV of the edge.", "Spin–orbit coupling on its heavy atoms can change the masses markedly.", "Values are capped at 50 mₑ. A heavier mass is only rough, and the interpolation's noise can make it far too light.", "The remaining notes are on the crystal's structure and ground state.", "Without spin–orbit coupling, the gap in r²SCAN+rVV10 of a compound of Pb, Bi or Po can be far wider than the real one, as it is in PbTe and Bi₂Te₃.", "With spin–orbit coupling a gap in r²SCAN+rVV10 is usually too narrow, so it needn't be nearer the real one than the gap without."], "values": {"electron_mass_mₑ": 0.33, "electron_masses_by_direction_mₑ": {"in the ab plane": 0.22, "along c": "over 50"}, "electron_density_of_states_mass_mₑ": 0.75, "effective_density_of_conduction_states_at_300_K_per_cm3": 1.6e+19, "conduction_bottom_at": "Γ", "distance_to_the_next_conduction_band_eV": 0.25, "hole_mass_mₑ": 1.2, "hole_masses_by_direction_mₑ": {"in the ab plane": 0.93, "along c": 2.3}, "hole_density_of_states_mass_mₑ": 1.1, "effective_density_of_valence_states_at_300_K_per_cm3": 2.8e+19, "valence_top_at": "Γ", "distance_to_the_next_valence_band_eV": 0.69}, "structure": {"cell": {"a": 4.021, "c": 38.031}, "sites": [["Ca", "3a", 0, 0, 0], ["Bi", "6c", 0, 0, 0.4258], ["S", "6c", 0, 0, 0.1298], ["S", "6c", 0, 0, 0.291]], "relaxed_in": "r²SCAN+rVV10", "starting_structure": "a guess, made by putting other elements into a structure that a learned potential had relaxed, and scaling its cell"}, "ground_state": {"method": "r²SCAN+rVV10", "program": "dft", "energy_above_hull_meV_per_atom": 38, "magnetic_order": "none"}, "notes_on_the_results": {"notes": ["Electrons, whose edge lies at Γ: 0.22 mₑ in the ab plane and 260 along c, with a harmonic mean of 0.33. Their density-of-states mass, with all bands and valleys, is 0.75 mₑ. At the edge's own wavevector, the next band lies 0.34 eV higher. Among the states within 0.1 eV of the edge, that vertical distance falls to about 0.25 eV."]}, "run_times": {"this_property": ["r²SCAN+rVV10 single point with band energies, 4 runs (7 atoms, 64 k-points): from 9 s (bands at 48 k-points) to 10 s (bands at 62 k-points) on 4 vCPUs (AMD EPYC), summing to 37 s.", "r²SCAN+rVV10 single point with band energies, 2 runs (7 atoms, 64 k-points, bands at 320 k-points): 8 s each on 16 vCPUs (AMD EPYC).", "BoltzTraP2, band interpolation and Boltzmann transport (7 atoms, 3 bands, 225 irreducible k-points): 11 s on 4 vCPUs (Intel Xeon).", "Together these used 7.5 vCPU-minutes."]}}